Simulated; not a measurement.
{"formula": "Mg2InTaN4", "space_group": "I-42m", "property": "Bader charges", "method": {"name": "r²SCAN, with Bader's analysis of the density", "program": "our DFT code", "known_error": "In our tests on over 100 crystals, our DFT code's and VASP's mean charges of an element differed by 0.01 e in the median, and by about 0.3 e at most, in perchlorates, where our DFT code's match a calculation with all the electrons."}, "notes": ["A Bader charge is not an oxidation state: in a salt it's usually smaller, and in an alloy it also counts how the atoms share the space.", "Our own script averages the atoms' charges, and gives any maximum of the density on a bond between two like atoms of a non-metal or metalloid to those atoms.", "The values leave out spin–orbit coupling.", "The remaining notes are on the crystal's structure and ground state.", "The gap in r²SCAN is typically 20 to 30% too narrow, by our tests."], "values": {"mean_charges_e": {"Mg": 1.7, "In": 1.52, "Ta": 2.46, "N": -1.85}, "mean_basin_volumes_Å3": {"Mg": 5.3, "In": 15.6, "Ta": 12.0, "N": 17.9}}, "structure": {"cell": {"a": 4.803, "c": 9.515}, "sites": [["Mg", "4d", 0, 0.5, 0.25], ["In", "2a", 0, 0, 0], ["Ta", "2b", 0, 0, 0.5], ["N", "8i", 0.2306, 0.2306, 0.3781]], "relaxed_in": "r²SCAN", "starting_structure": "a calculated one from the Alexandria database"}, "ground_state": {"method": "r²SCAN", "program": "our DFT code", "energy_above_hull_meV_per_atom": 66, "magnetic_order": "none"}, "run_times": {"this_property": ["Our DFT code, r²SCAN single point with Bader charges (8 atoms, 400 k-points): 12 s on 4 vCPUs (AMD EPYC)."]}}